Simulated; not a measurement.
{"formula": "Ca4MgCu", "space_group": "F-43m", "property": "relaxed structure and formation energy", "method": {"name": "r²SCAN", "program": "dft", "known_error": "On alloys and other crystals with few anions or none in our tests, it missed measured formation enthalpies by 0.05 eV per atom and volumes by 1.5% on average. Its competing phases and elements may have used any of our builds. Put on one zero, their energies agreed within 0.13 meV per atom in nine of ten, but about one magnetic run in fifty ended in another state."}, "notes": ["A learned potential took the relaxation's first steps, and DFT finished it. No distortion of lower symmetry was looked for, except any that an order of spins or orbitals brings, so the crystal may be unstable against one.", "The hull is built from a list of measured and predicted phases of these elements, in the same method. Most of those were relaxed by a learned potential and then loosely by DFT, which in a few left the potential's cell as it was.", "In our tests the cohesive energies of 22 transition metals missed by 0.4 eV per atom on average, and a compound carries its elements' errors in proportion.", "The states at the Fermi level are averaged over about 0.1 eV.", "A label such as Ca1 counts that element's sites, in the structure's order.", "The formation energy is relative to fcc Ca, hcp Mg and fcc Cu.", "Our list of phases has no other structure of this formula, so none was compared."], "values": {"formation_energy_eV_per_atom": -0.061, "energy_above_hull_meV_per_atom": 14, "cohesive_energy_eV_per_atom": 2.38, "band_gap_eV": 0.0, "states_at_fermi_level_per_eV_per_atom": 0.94, "unenhanced_sommerfeld_coefficient_mJ_per_K2_per_mol_of_atoms": 2.22, "density_g_per_cm3": 2.13, "volume_Å3_per_atom": 32.2, "magnetic_order": "none", "dimensions_of_bonding": 3, "is_polar": false, "nearest_neighbours_Å": {"Ca–Cu": 2.99, "Mg–Mg": 3.19, "Ca–Mg": 3.57}, "neighbours": {"Ca1": "3 Cu at 3.01 Å, 9 Ca (3 at 3.69, 3 at 3.88 and 3 at 3.97 Å) and 3 Mg at 3.71 Å", "Ca2": "2 Mg at 3.57 Å, 2 Cu at 3.69 Å and 10 Ca (2 at 3.69, 4 at 3.84 and 4 at 3.92 Å)", "Ca3": "2 Cu at 2.99 Å (151° apart), 2 Mg at 3.71 Å and 10 Ca (4 at 3.84, 2 at 3.88 and 4 at 3.97 Å)", "Mg": "3 Mg at 3.19 Å and 9 Ca (3 at 3.57 and 6 at 3.71 Å) [icosahedron]", "Cu": "9 Ca (3 at 2.99, 3 at 3.01 and 3 at 3.69 Å)"}, "lowest_mixture_of_other_formulas": [{"formula": "Ca2Cu", "space_group": "Pnma", "share_of_atoms": 0.5, "formation_energy_eV_per_atom": -0.084, "structure_is_from": "the Materials Project"}, {"formula": "CaMg2", "space_group": "P6_3/mmc", "share_of_atoms": 0.25, "formation_energy_eV_per_atom": -0.131, "structure_is_from": "the Materials Project"}, {"formula": "Ca", "share_of_atoms": 0.25}], "energy_above_that_mixture_meV_per_atom": 14}, "structure": {"cell": {"a": 14.568}, "sites": [["Ca", "16e", 0.0965, 0.0965, 0.0965], ["Ca", "24f", 0.3097, 0, 0], ["Ca", "24g", 0.5572, 0.25, 0.25], ["Mg", "16e", 0.3274, 0.3274, 0.3274], ["Cu", "16e", 0.8906, 0.8906, 0.8906]], "relaxed_in": "r²SCAN", "before_relaxation": {"source": "a calculated one from the Alexandria database", "space_group": "F-43m", "cell": {"a": 14.556}, "sites": [["Ca", "16e", 0.097, 0.097, 0.097], ["Ca", "24f", 0.3102, 0, 0], ["Ca", "24g", 0.5571, 0.25, 0.25], ["Mg", "16e", 0.3279, 0.3279, 0.3279], ["Cu", "16e", 0.8906, 0.8906, 0.8906]]}}, "notes_on_the_results": {"notes": ["The relaxed crystal is itself among the listed phases, one from Alexandria.", "No lower state came from starting with parallel or opposed spins. The relaxation ended with a net 0.25 μB in its cell of 24 atoms, which counts as only a trace, so the final run had no spin."]}, "run_times": {"relaxation_and_ground_state": ["The learned potential PET-MAD, first guess at the structure, which DFT may not use (24 atoms): 14 s on 4 vCPUs (AMD EPYC).", "r²SCAN single point, 2 runs (24 atoms): 19 s (4×4×4 k-mesh, light settings) and 53 s (16 k-points, spin-polarised) on 4 vCPUs (AMD EPYC).", "r²SCAN single point, 8 runs: from 17 s (24 atoms, 5×5×5 k-mesh) to 4.6 min (48 atoms, 32 k-points, spin-polarised, light settings) on 16 vCPUs (AMD EPYC), summing to 14 min.", "r²SCAN relaxation, 2 runs (24 atoms, 4×4×4 k-mesh, spin-polarised, 3 steps): 61 to 88 s each on 16 vCPUs (AMD EPYC).", "r²SCAN single point with band energies (24 atoms, 4×4×4 k-mesh, bands at 32 k-points): 34 s on 16 vCPUs (AMD EPYC).", "Together these used 4.6 vCPU-hours."]}}